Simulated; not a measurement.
{"formula": "CsAu5Ga9", "space_group": "P6_3/mmc", "property": "orbital make-up of the electronic states", "method": {"name": "r²SCAN, with Löwdin's projections of the states", "program": "our DFT code", "known_error": "In our tests on 61 crystals, our DFT code and VASP agreed within 0.05 eV on a centre and 1 point on a share nine times in ten, but another choice of orbitals often changes a share by 10 to 60% of itself, and typically moves a centre by 0.1 eV, or by 0.3 for an early metal's d and 0.7 for a metal's p."}, "notes": ["Our DFT code projects the states on free atoms' orbitals, made orthogonal by Löwdin's method, and our own script averages over energy, so counts and shares are approximate.", "A shell's centre is the mean energy of the middle 80% of its filled states, over all its element's atoms, and its marks are the means around their 10% and 90% points. Its count includes its share of the bonds, so a formally empty shell has one too.", "Energies are from the Fermi level, and states are counted down to −12 eV, or −17 for Cs 5p, Ga 4s and Ga 4p. A shell may have gaps between its marks, so its centre is a mean and needn't be a level. Weight in a distant band can pull a mark far out, and the centre too.", "Densities of states are of both spins, and are converged to about 5%, except beside narrow peaks and in dips. Those at the Fermi level are averaged over about 0.1 eV, so beside a steep edge they take in its tail.", "The empty d shell of Cs isn't projected on, though those of Ca, Sr and Ba are. So the other atoms' figures take in part of that weight, and can read up to about a fifth higher than they would beside one of those three.", "The rest of the states lies in shells that aren't named, such as most elements' outer s, or in no orbital, as between the atoms. Most metals' empty p shells aren't projected on, so their neighbours' counts and shares take in part of that weight.", "These states are calculated without spin–orbit coupling, which would split Au 5d and Cs 5p."], "structure": {"cell": {"a": 7.669, "c": 12.269}, "sites": [["Cs", "2a", 0, 0, 0], ["Au", "4f", "1/3", "2/3", 0.0865], ["Au", "6h", 0.8092, 0.6184, 0.25], ["Ga", "6h", 0.1937, 0.3874, 0.25], ["Ga", "12k", 0.4613, 0.9226, 0.5959]], "relaxed_in": "r²SCAN", "starting_structure": "a calculated one from the Materials Project"}, "values": {"filled_shells": {"Cs 5p": {"electrons_per_atom": 5.9, "centre_eV": -9.3, "lower_mark_eV": -9.6, "upper_mark_eV": -8.4}, "Au 5d": {"electrons_per_atom": 9.5, "centre_eV": -5.39, "lower_mark_eV": -6.8, "upper_mark_eV": -3.9}, "Ga 4s": {"electrons_per_atom": 1.2, "centre_eV": -6.32, "lower_mark_eV": -9.9, "upper_mark_eV": -1.5}, "Ga 4p": {"electrons_per_atom": 2.1, "centre_eV": -3.91, "lower_mark_eV": -8.7, "upper_mark_eV": -0.7}}, "states_at_the_fermi_level_per_eV_per_atom": 0.34, "mean_states_per_eV_per_atom_in_ranges_from_the_fermi_level": {"−1.5 to 0 eV": 0.34, "−0.3 to 0 eV": 0.29, "0 to 0.3 eV": 0.24, "0 to 1.5 eV": 0.26}, "shares_at_the_fermi_level_percent": {"Ga 4p": 65, "Ga 4s": 15, "Au 5d": 10, "the rest": 10}, "states_at_the_fermi_level_per_eV_per_atom_of_its_element": {"Au 5d": 0.099, "Ga 4s": 0.082, "Ga 4p": 0.37}}, "ground_state": {"method": "r²SCAN", "program": "our DFT code", "energy_above_hull_meV_per_atom": 0, "magnetic_order": "none"}, "notes_on_the_results": {"notes": ["Within 1.5 eV of the Fermi level the density of states, per eV and atom and averaged over about 0.1 eV, is highest (0.42) at −1.30 eV. Within 1.5 eV of the Fermi level it is lowest (0.17) at +0.95 eV."]}, "run_times": {"this_property": ["Our DFT code, r²SCAN single point with density of states (30 atoms, 108 k-points, 600-point k-mesh for the density of states): 2.0 min on 16 vCPUs (Intel Xeon)."]}}